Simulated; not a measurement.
{"formula": "Sc4Au3Ge", "space_group": "R-3m", "property": "electric field gradients and quadrupole couplings", "method": {"name": "r²SCAN", "program": "dft", "known_error": "These runs use's own PAW data, which differ from the ground state's."}, "notes": ["The gradients are for atoms at rest. Vzz is the tensor's principal value of largest size. A coupling is the size of eQVzz/h, for the isotope's tabulated quadrupole moment Q (Stone, IAEA, INDC(NDS)-0833, 2021). A site's number counts its element's sites in the structure's order.", "Spin–orbit coupling is left out, which can move the gradients at and beside Au. In our tests it moved some heavy elements' by next to nothing, and Bi's in Bi₂Se₃ by over half."], "caution": "Some of these results are doubtful; see the notes after them.", "structure": {"cell": {"a": 4.752, "c": 23.733}, "sites": [["Sc", "6c", 0, 0, 0.1261], ["Sc", "6c", 0, 0, 0.3773], ["Au", "3a", 0, 0, 0], ["Au", "6c", 0, 0, 0.2595], ["Ge", "3b", 0, 0, 0.5]], "relaxed_in": "r²SCAN", "starting_structure": "a calculated one from the Alexandria database"}, "values": {"sites": {"Sc1": {"Vzz_1e21_V_per_m2": -0.54, "asymmetry": 0.0, "isotope": "45Sc", "quadrupole_coupling_size_MHz": 2.86, "highest_NQR_line_MHz": 0.612}, "Sc2": {"Vzz_1e21_V_per_m2": 1.33, "asymmetry": 0.0, "isotope": "45Sc", "quadrupole_coupling_size_MHz": 7.06, "highest_NQR_line_MHz": 1.51}, "Au1": {"Vzz_1e21_V_per_m2": -3.87, "asymmetry": 0.0, "Vzz_axis": "along c (towards a neighbouring Sc)", "isotope": "197Au", "quadrupole_coupling_size_MHz": 51.2, "highest_NQR_line_MHz": 25.6}, "Au2": {"Vzz_1e21_V_per_m2": 9.22, "asymmetry": 0.0, "Vzz_axis": "along c (towards a neighbouring Sc)", "isotope": "197Au", "quadrupole_coupling_size_MHz": 122, "highest_NQR_line_MHz": 61.0}, "Ge": {"Vzz_1e21_V_per_m2": 0.22, "asymmetry": 0.0, "isotope": "73Ge", "quadrupole_coupling_size_MHz": 1.03, "highest_NQR_line_MHz": 0.172}}}, "ground_state": {"method": "r²SCAN", "program": "dft", "energy_above_hull_meV_per_atom": 57, "magnetic_order": "none"}, "notes_on_the_results": {"notes": ["By Löwdin's projections in the DFT code, Au1's d orbitals hold 9.59 electrons, and dxy + dx²−y² − (dxz + dyz)/2 − dz² is +0.01, with z along the axis of Vzz; Au2's d orbitals hold 9.60 electrons, and dxy + dx²−y² − (dxz + dyz)/2 − dz² is −0.01, with z along the axis of Vzz. These counts move charge from anions to cations, so they compare only between sites with like neighbours, and to about 0.03 electron. A positive imbalance makes Vzz more positive, but uneven p orbitals, which aren't counted, often outweigh it.", "The gradient at Au1 and Au2 is less sure than the known error says. Those of linear gold(I) were 11 to 38% too small, and those of square-planar gold(III) up to 1.9 mm/s off, most of all where the measured one is near zero.", "At Sc1, Sc2 and Ge, a coarser mesh of k-points may change the gradient by up to a quarter, or by 0.04 × 10²¹ V/m² where it is small."]}, "run_times": {"this_property": ["r²SCAN single point with electric field gradients (8 atoms, 2,916 k-points): 77 s on 4 vCPUs (Intel Xeon).", "r²SCAN single point with electric field gradients on a coarser k-mesh as a check (8 atoms, 1,323 k-points): 37 s on 4 vCPUs (Intel Xeon).", "r²SCAN single point (8 atoms, 784 k-points): 24 s on 4 vCPUs (AMD EPYC).", "Together these used 9.2 vCPU-minutes."]}}